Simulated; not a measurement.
{"formula": "C20H20MnN6O10", "space_group": "P-1", "property": "refractive index and optical absorption", "method": {"name": "r²SCAN+rVV10 by independent particles, moved to HSE06's gap, without excitons, local fields, phonons or spin–orbit coupling", "program": "dft", "known_error": "We have no test on magnets, and in our tests on 54 other crystals with direct gaps over 1.2 eV, it missed the refractive index measured below the gap by 3% on average."}, "notes": ["HSE06 can hold up moments and open a false gap in a compound that is really a metal, as many with one d electron or a mixed valence are.", "The onsets share the error of HSE06's gap. In our tests on eight chalcogenides of divalent manganese, HSE06 missed the measured gap by 0.3 eV on average, and was about 1 eV too narrow in the one oxide.", "Coordinates of k are in the reciprocal axes of the conventional cell.", "The remaining notes are on the crystal's structure and ground state.", "Without a U, the gap in r²SCAN+rVV10 of a compound with moments on an open d shell can be several times too narrow.", "r²SCAN+rVV10 can choose the wrong magnetic order, or give one to a crystal that really has none."], "caution": "Some of these results are doubtful; see the notes after them.", "structure": {"cell": {"a": 5.624, "b": 7.702, "c": 12.512, "alpha": 81.35, "beta": 91.63, "gamma": 88.82}, "sites": [["Mn", "1a", 0, 0, 0], ["C", "2i", 0.0593, 0.613, 0.1294], ["C", "2i", 0.1767, 1.004, 0.235], ["C", "2i", 0.2149, 0.8918, 0.4312], ["C", "2i", 0.2892, 0.5076, 0.8832], ["C", "2i", 0.2987, 0.3403, 0.9381], ["C", "2i", 0.3112, 0.8982, 0.3292], ["C", "2i", 0.3323, 0.8051, 0.523], ["C", "2i", 0.3535, 0.2803, 0.5908], ["C", "2i", 0.4506, 0.2772, 0.49], ["C", "2i", 0.4745, 0.1914, 0.6817], ["O", "2i", 0.0021, 0.9078, 0.7442], ["O", "2i", 0.1332, 0.443, 0.4055], ["O", "2i", 0.2492, 0.9974, 0.1403], ["O", "2i", 0.2993, 0.9094, 0.9102], ["O", "2i", 0.3936, 0.3427, 0.3046], ["N", "2i", 0.0616, 0.5345, 0.8413], ["N", "2i", 0.0794, 0.266, 0.9299], ["N", "2i", 0.3168, 0.3608, 0.3934], ["H", "2i", -0.004, 0.648, 0.7972], ["H", "2i", 0.0449, 0.9576, 0.4354], ["H", "2i", 0.2431, 0.6276, 0.1524], ["H", "2i", 0.1863, 0.3497, 0.5968], ["H", "2i", 0.212, 0.9012, 0.8414], ["H", "2i", 0.2603, 0.8024, 0.6026], ["H", "2i", 0.4195, 0.6079, 0.871], ["H", "2i", 0.4467, 0.2692, 0.9822], ["H", "2i", 0.4527, 0.9623, 0.8915], ["H", "2i", 0.4012, 0.1919, 0.7608]], "relaxed_in": "r²SCAN+rVV10", "starting_structure": "a measured one from the Crystallography Open Database"}, "values": {"refractive_index_at_long_wavelengths": 1.78, "electronic_permittivity": 3.21, "refractive_index_at_589_nm": 1.48, "refractive_index_at_589_nm_by_polarisation": {"at 25° from c": 1.13, "at 30° from b": 1.55, "at 38° from a": 1.76}, "birefringence_at_long_wavelengths": 0.41, "birefringence_at_589_nm": 0.63, "abbe_number": null, "onset_of_direct_absorption_at_1_per_μm_eV": 1.79, "onset_above_band_gap_eV": 0.01, "onset_of_direct_absorption_at_10_per_μm_eV": 4.6, "direct_absorption_at_589_nm_per_μm": 3.2, "efficiency_of_an_ideal_solar_cell_0.5_μm_thick_by_direct_absorption_percent": 15.3}, "ground_state": {"method": "r²SCAN+rVV10", "program": "dft", "energy_above_hull_meV_per_atom": 298, "magnetic_order": "ferromagnetic", "kind_of_order_is_decided_in_this_method": false}, "notes_on_the_results": {"notes": ["Every transition is moved up by 1.50 eV, which makes the least direct gap 1.79 eV, as in HSE06. That is also its band gap, to within 0.02 eV.", "The transition across r²SCAN+rVV10's least direct gap, at the zone-boundary point k = (0.5, 0.5, 0.5), is weak: its Kane energy 2|p|²/m is 0.02 eV, as a mean over polarisations. The first transition at that point whose mean Kane energy is 1 eV or more lies 2.99 eV higher.", "Some polarisation reaches 1 per μm at 1.79 eV, and at 1.91 eV all of them do, a spread of 0.12 eV. The first polarisation lies at 28° from c and the last at 11° from b, 86° apart.", "Up to 9 eV, the mean ε₂, smoothed by 0.1 eV, has 6 peaks, of which the lowest in energy and the most prominent are 1.5 at 1.9 eV, 2.7 at 4.9 eV, 1.8 at 6.0 eV and 4.1 at 7.1 eV.", "Light of 589 nm lies above the direct gap, so the index there is the real part of a complex one, which we haven't tested and which can change fast with the wavelength. The mean index doesn't rise from 656 nm to 486, where it is 1.87 and 1.80, so it has no Abbe number.", "The mean indices, the absorption, its onsets and the efficiency are from n and k averaged over the three principal polarisations, whose permittivities are the eigenvalues of the complex tensor. The electronic permittivity is the mean of those eigenvalues in the static limit, and so needn't be the mean index squared. At 589 nm the three polarisations have indices of 1.15, 1.55 and 1.74, and coefficients 4πk/λ of 7.8, 0.42 and 1.4 per μm. The principal polarisations aren't all linear here, so their indices differ from those of linear ones, which give the birefringence. The onsets that are given for single polarisations are for linear ones, which needn't be these. Where the polarisations differ much, a real film or powder can be far from their mean, depending on its grains' size and orientation.", "Sunlight (AM1.5G) offers 20.1 mA/cm² above the band gap of 1.78 eV, of which a film 500 nm thick on a mirror, with no reflection at its front, absorbs 11.3. With only the radiative loss of a perfect absorber with that gap, a film's efficiency would be 15.3%. That is as uncertain as the absorption near the edge.", "The shift exceeds the gap that it corrects, so the strength of the absorption near the edge is uncertain. Where that absorption is strong, the index is uncertain too, even at long wavelengths. In a magnet one shift for all transitions is crude, and those within an ion's own shell, which colour many such crystals, are missing.", "The remaining notes are on the crystal's structure and ground state.", "Its volume ends 7% smaller than in the measured structure from which it began. The calculation leaves out thermal and zero-point expansion.", "The magnetic order is undecided, since the lowest states are too close to rank with confidence."]}, "run_times": {"this_property": ["HSE06 single point with band energies (57 atoms, 18 k-points, bands at 6 k-points, spin-polarised): 72 s on 32 vCPUs (Intel Xeon).", "r²SCAN+rVV10 single point with independent-particle optics (57 atoms, 80 k-points, 40-point k-mesh for the optics, 243 bands, k·p interpolation between the k-points, spin-polarised): 99 s on 16 vCPUs (AMD EPYC).", "r²SCAN+rVV10 single point with independent-particle optics (57 atoms, 80 k-points, 1 k-point for the optics, 68 empty bands, spin-polarised): 2.0 min on 16 vCPUs (AMD EPYC).", "Together these used 97 vCPU-minutes."]}}